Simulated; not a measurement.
{"formula": "YCuIn", "space_group": "P-62m", "property": "electric field gradients and quadrupole couplings", "method": {"name": "r²SCAN", "program": "dft", "known_error": "In our tests on 74 crystals, 83 quadrupole couplings of various elements lay typically 10% from the measured ones, and within 25% four times in five, though small ones can be far off."}, "notes": ["The gradients are for atoms at rest. Vzz is the tensor's principal value of largest size. A coupling is the size of eQVzz/h, for the isotope's tabulated quadrupole moment Q (Stone, IAEA, INDC(NDS)-0833, 2021). A site's number counts its element's sites in the structure's order.", "Spin–orbit coupling is left out, which can move the gradients at and beside In. In our tests it moved some heavy elements' by next to nothing, and Bi's in Bi₂Se₃ by over half."], "caution": "Some of these results are doubtful; see the notes after them.", "values": {"sites": {"Y": {"Vzz_1e21_V_per_m2": -2.88, "asymmetry": 0.55}, "Cu1": {"Vzz_1e21_V_per_m2": 2.28, "asymmetry": 0.0, "Vzz_axis": "along c", "isotope": "63Cu", "quadrupole_coupling_size_MHz": 12.1, "highest_NQR_line_MHz": 6.06}, "Cu2": {"Vzz_1e21_V_per_m2": 2.73, "asymmetry": 0.0, "Vzz_axis": "along c", "isotope": "63Cu", "quadrupole_coupling_size_MHz": 14.5, "highest_NQR_line_MHz": 7.27}, "In": {"Vzz_1e21_V_per_m2": -6.75, "asymmetry": 0.06, "isotope": "115In", "quadrupole_coupling_size_MHz": 126, "highest_NQR_line_MHz": 21.0}}}, "structure": {"cell": {"a": 7.488, "c": 3.877}, "sites": [["Y", "3f", 0.4096, 0, 0], ["Cu", "1a", 0, 0, 0], ["Cu", "2d", "1/3", "2/3", 0.5], ["In", "3g", 0.7449, 0, 0.5]], "relaxed_in": "r²SCAN", "starting_structure": "a calculated one from the Materials Project"}, "ground_state": {"method": "r²SCAN", "program": "dft", "energy_above_hull_meV_per_atom": 0, "magnetic_order": "none"}, "notes_on_the_results": {"notes": ["At Cu1, a coarser mesh of k-points changes the gradient by 18%.", "By Löwdin's projections, Cu1's d orbitals hold 9.72 electrons, and dxy + dx²−y² − (dxz + dyz)/2 − dz² is +0.01, with z along the axis of Vzz; Cu2's d orbitals hold 9.69 electrons, and dxy + dx²−y² − (dxz + dyz)/2 − dz² is 0.00, with z along the axis of Vzz. These counts move charge from anions to cations, so they compare only between sites with like neighbours, and to about 0.03 electron. A positive imbalance makes Vzz more positive, but uneven p orbitals, which aren't counted, often outweigh it.", "At Y and In, a coarser mesh of k-points may change the gradient by up to a quarter, or by 0.04 × 10²¹ V/m² where it is small."]}, "run_times": {"this_property": ["r²SCAN single point with electric field gradients (9 atoms, 2,541 k-points): 28 s on 16 vCPUs (Intel Xeon).", "r²SCAN single point with electric field gradients (9 atoms, 1,296 k-points): 59 s on 4 vCPUs (AMD EPYC).", "r²SCAN single point (9 atoms, 637 k-points): 22 s on 4 vCPUs (AMD EPYC).", "Together these used 13 vCPU-minutes."]}}